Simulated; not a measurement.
{"formula": "CaO2", "space_group": "C2/c", "property": "electric field gradients and quadrupole couplings", "method": {"name": "r²SCAN", "program": "dft", "known_error": "In our tests on 74 crystals, 83 quadrupole couplings of various elements lay typically 10% from the measured ones, and within 25% four times in five, though small ones can be far off."}, "notes": ["The gradients are for atoms at rest. Vzz is the tensor's principal value of largest size. A coupling is the size of eQVzz/h, for the isotope's tabulated quadrupole moment Q (Stone, IAEA, INDC(NDS)-0833, 2021).", "The remaining notes are on the crystal's structure and ground state.", "The gap in r²SCAN is typically 20 to 30% too narrow, by our tests."], "structure": {"cell": {"a": 6.768, "b": 3.636, "c": 6.995, "beta": 118.15}, "sites": [["Ca", "4e", 0, 0.1422, 0.25], ["O", "8f", 0.2434, 0.1434, 0.0879]], "relaxed_in": "r²SCAN", "starting_structure": "a calculated one from the Open Quantum Materials Database"}, "values": {"sites": {"Ca": {"Vzz_1e21_V_per_m2": 0.86, "asymmetry": 0.49, "isotope": "43Ca", "quadrupole_coupling_size_MHz": 0.852, "highest_NQR_line_MHz": 0.178}, "O": {"Vzz_1e21_V_per_m2": 29.8, "asymmetry": 0.08, "Vzz_axis": "towards a neighbouring O", "isotope": "17O", "quadrupole_coupling_size_MHz": 18.5, "highest_NQR_line_MHz": 5.53}}}, "ground_state": {"method": "r²SCAN", "program": "dft", "energy_above_hull_meV_per_atom": 0, "magnetic_order": "none"}, "notes_on_the_results": {"notes": ["Among the atoms of O, Vzz lies along 2 different directions.", "By Löwdin's projections, O's p orbital along the axis of Vzz holds 1.05 electrons, and the two across it 1.82 each on average. These counts move charge from anions to cations, so they compare only between sites with like neighbours, and to about 0.03 electron. In our tests such counts followed large changes of a gradient, but not always those of about 10%."]}, "run_times": {"this_property": ["r²SCAN single point with electric field gradients (6 atoms, 480 k-points): 7 s on 4 vCPUs (AMD EPYC).", "r²SCAN single point (6 atoms, 480 k-points): 7 s on 4 vCPUs (AMD EPYC).", "Together these used 56 vCPU-seconds."]}}